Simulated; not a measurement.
{"formula": "SrTaF6", "space_group": "R-3m", "property": "electric field gradients and quadrupole couplings", "method": {"name": "r²SCAN", "program": "dft", "known_error": "In our tests on 74 crystals, none a known magnet or with a U, 83 quadrupole couplings lay typically 10% from the measured ones, but small ones can be far off, and in four salts with nearly degenerate d orbitals Fe's Mössbauer splittings were mostly 1.6 to 3 times too large."}, "notes": ["The gradients are for atoms at rest. Vzz is the tensor's principal value of largest size. A coupling is the size of eQVzz/h, for the isotope's tabulated quadrupole moment Q (Stone, IAEA, INDC(NDS)-0833, 2021).", "Spin–orbit coupling is left out, which can move the gradients at and beside Ta. In our tests it moved some heavy elements' by next to nothing, and Bi's in Bi₂Se₃ by over half.", "The gradients are those of the magnetic state, whose order, uneven filling of the orbitals or slight distortion can give a site a gradient or an asymmetry that the structure's symmetry forbids. Where it makes a site's atoms differ, the largest is given. An NQR line leaves out the hyperfine field of that order, which would split it.", "The remaining notes are on the crystal's structure and ground state.", "With spin–orbit coupling a gap in r²SCAN is usually too narrow, so it needn't be nearer the real one than the gap without.", "The magnetic orders were compared without spin–orbit coupling, which is strong on Ta, and can change which is lowest.", "r²SCAN can choose the wrong magnetic order, or give one to a crystal that really has none."], "caution": "The crystal's structure or ground state is in some doubt; see the notes after the results.", "values": {"sites": {"Sr": {"Vzz_1e21_V_per_m2": 1.07, "asymmetry": 0.0, "Vzz_axis": "along c", "isotope": "87Sr", "quadrupole_coupling_size_MHz": 7.85, "highest_NQR_line_MHz": 1.31}, "Ta": {"Vzz_1e21_V_per_m2": -13.3, "asymmetry": 0.0, "isotope": "181Ta", "quadrupole_coupling_size_MHz": 1022, "highest_NQR_line_MHz": 219}, "F": {"Vzz_1e21_V_per_m2": 6.39, "asymmetry": 0.35}}}, "structure": {"cell": {"a": 6.412, "c": 14.195}, "sites": [["Sr", "3a", 0, 0, 0], ["Ta", "3b", 0, 0, 0.5], ["F", "18h", 0.1536, 0.8464, 0.5711]], "relaxed_in": "r²SCAN", "starting_structure": "a guess, made by putting other elements into a known structure and scaling its cell"}, "ground_state": {"method": "r²SCAN", "program": "dft", "energy_above_hull_meV_per_atom": 143, "magnetic_order": "antiferromagnetic", "kind_of_order_is_decided_in_this_method": false}, "notes_on_the_results": {"notes": ["The remaining notes are on the crystal's structure and ground state.", "The crystal's relaxation began in space group Fm-3m with 8 atoms in the primitive cell, and didn't keep that symmetry.", "The magnetic order is undecided, since the lowest states are too close to rank with confidence.", "The gap depends on the order: in r²SCAN and on the same k-points, another state, with a net moment of 1.0 μB per formula unit, has a gap that is 0.08 eV narrower.", "Without a U, the gap in r²SCAN of a compound with moments on an open d shell can be several times too narrow."]}, "run_times": {"this_property": ["r²SCAN single point with electric field gradients (16 atoms, 108 k-points, spin-polarised): 25 s on 16 vCPUs (AMD EPYC)."]}}